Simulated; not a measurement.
{"material": "amorphous Zr₅₈Ti₂₆Si₁₁Hf₅ oxide", "family": "amorphous high-κ oxides", "design": {"base": "Zr", "second": "Si", "second_percent": 11, "third": "Ti", "third_percent": 26, "fourth": "Hf", "fourth_percent": 5, "nitrogen": 0}, "nominal_atomic_percent": {"Hf": 1.67, "O": 66.67, "Si": 3.67, "Ti": 8.67, "Zr": 19.33}, "method": "One cell of this glass, which learned potentials quenched from the melt and DFT then relaxed. One cell's values scatter about the glass's. Springs kept the hot anions from pairing. So fast a quench leaves more disorder than a real glass has, and the composition may really crystallise or unmix. VASP then calculated the cells in r²SCAN+rVV10 at one k-point, without spin. A cell counts as relaxed if no force is over 0.15 eV/Å. A learned potential proposes how the ions follow a strain or a field, and directions in which it slides are pinned. That can leave one cell's modulus a fifth too high. The moduli are Voigt's averages, an upper bound. Neighbours are counted within 1.32 times the cation's usual distance to its three nearest anions, and their means are over the cations. The mean bond length averages each kind of bond's median. The formation energy is from the elements' crystals and molecules, whose runs had their own cutoff and k-meshes, with no correction. The electrons' responses are plain r²SCAN's. The spectrum is of independent electrons on a finer mesh, with the empty bands raised by HSE06's shift. Tauc's line is fitted where α is 30,000 to 200,000 per cm, and no gap is given where it ends well below the cells' lowest transitions. The index is at 633 nm, from ε∞ in a finite field, with that spectrum's dispersion.", "check_against_measurements": {"summary": "Against measurements on dense films and bulk glasses of oxides and oxynitrides, this method's mean error, and its root-mean-square error in a change, were: density 1% low and 5% (45 cases); Young's modulus 18% low and 21% (29 cases); index 1% high and 3% (34 cases); dielectric constant κ 3% low and 37% (76 cases); Tauc gap 13% low and 23% (31 cases, and 1 with no value). Over amorphous materials of all sorts, they were 1% high and 2% for 50 bond lengths, and 1% high and 13% for 53 coordination numbers. No formation energy or thermal conductivity was compared.", "properties": {"density": {"bar": "met", "least_change_taken_as_resolved": "12%"}, "Young's modulus": {"bar": "missed, with an error in a change of 21% (23% among films), against a bar of 11% and 64% for predicting no change", "least_change_taken_as_resolved": "26%"}, "refractive index": {"bar": "missed, with an error in a change of 4.1% among films, against a bar of 3.5% and 19% for predicting no change", "least_change_taken_as_resolved": "7%"}, "dielectric constant κ": {"bar": "missed, with an error in a change of 37% (45% among films), against a bar of 15% and 90% for predicting no change", "least_change_taken_as_resolved": "57%"}, "Tauc gap": {"bar": "missed, with an error in a change of 23%, against a bar of 9% and 39% for predicting no change", "least_change_taken_as_resolved": "26%"}, "mean bond length": {"bar": "missed, with an error in a change of 2.7% among films, against a bar of 2% and 22% for predicting no change", "least_change_taken_as_resolved": "4%"}, "mean coordination number": {"bar": "missed, with an error in a change of 13% (15% among films), against a bar of 10% and 69% for predicting no change", "least_change_taken_as_resolved": "17%"}}}, "known_limit": "In the comparison with measurements, five of nine films with much La or Zr had a calculated κ of 1.6 to 1.8 times the measured one, though two of LaLuO₃ had a third too little. So a rise in κ that comes from adding either may not be real.", "atoms_in_the_cell": {"Hf": 1, "O": 68, "Si": 4, "Ti": 9, "Zr": 20}, "density_g_per_cm3": 4.866, "youngs_modulus_gpa": 121.245, "mean_coordination": 6.118, "mean_bond_length_angstrom": 2.048, "formation_energy_ev_per_atom": -3.488, "static_dielectric_constant": 20.945, "refractive_index": 2.154, "tauc_gap_ev": 4.38, "bulk_modulus_gpa": 104.423, "shear_modulus_gpa": 46.401, "electronic_dielectric_constant": 4.463, "hse06_gap_between_levels_at_gamma_ev": 4.281, "failures": [], "structure_from_the_learned_potential": {"cubic_cell_side_angstrom": 10.748, "positions_angstrom": {"Hf": [[8.301, 6.593, 4.606]], "O": [[6.991, 2.621, 4.937], [0.286, 7.67, 8.961], [8.922, 2.162, 9.612], [1.699, 6.576, 2.238], [0.344, 3.491, 10.685], [7.445, 7.317, 6.664], [6.449, 0.556, 9.99], [1.641, 3.785, 2.279], [5.964, 2.83, 0.066], [4.442, 10.468, 0.536], [2.845, 7.842, 8.654], [7.497, 6.273, 0.777], [10.028, 4.002, 6.138], [7.725, 8.824, 9.398], [9.056, 0.072, 0.11], [5.296, 10.303, 3.23], [4.97, 5.731, 1.004], [2.593, 1.434, 6.468], [10.026, 6.594, 5.875], [9.807, 9.951, 2.67], [1.769, 1.533, 3.94], [1.781, 7.064, 6.252], [4.196, 2.855, 4.66], [7.253, 0.847, 1.993], [3.819, 10.469, 8.568], [8.839, 8.699, 5.07], [9.777, 2.23, 3.807], [7.944, 4.606, 8.537], [3.245, 3.64, 0.098], [9.459, 9.11, 7.41], [3.672, 4.928, 3.234], [6.225, 1.83, 7.617], [4.206, 6.272, 5.349], [2.157, 1.157, 10.38], [0.317, 10.549, 9.164], [1.631, 9.836, 6.867], [7.42, 0.207, 4.48], [3.513, 2.408, 8.631], [0.879, 8.005, 4.065], [7.372, 5.038, 5.567], [3.884, 1.702, 2.177], [6.549, 8.231, 4.066], [2.529, 4.93, 7.488], [1.539, 10.15, 2.377], [5.93, 3.44, 2.778], [6.967, 9.911, 6.724], [6.587, 5.827, 3.299], [9.732, 8.017, 0.581], [6.792, 8.876, 1.351], [4.943, 6.169, 8.25], [2.034, 5.919, 10.2], [8.796, 1.946, 6.655], [10.018, 5.567, 1.27], [3.292, 9.734, 4.602], [1.721, 8.44, 0.307], [1.443, 4.873, 4.901], [5.143, 8.472, 9.588], [9.155, 4.752, 3.705], [0.272, 10.477, 4.934], [0.172, 4.861, 8.271], [4.481, 8.502, 6.894], [8.375, 3.219, 1.204], [3.993, 7.987, 2.479], [5.216, 0.749, 5.565], [5.255, 4.202, 6.608], [0.693, 2.308, 8.434], [0.02, 1.629, 1.664], [8.838, 7.427, 2.778]], "Si": [[8.118, 8.795, 6.574], [4.11, 8.893, 8.434], [1.657, 7.46, 9.764], [8.957, 6.746, 1.274]], "Ti": [[7.735, 1.465, 0.219], [2.868, 2.836, 3.262], [0.071, 0.674, 3.246], [3.56, 6.408, 7.142], [7.222, 1.133, 6.319], [2.067, 0.123, 5.313], [8.837, 3.359, 4.895], [0.615, 5.381, 6.49], [6.381, 9.514, 10.361]], "Zr": [[5.295, 9.5, 5.225], [0.004, 1.428, 10.425], [4.48, 2.355, 6.803], [9.682, 9.127, 9.55], [4.185, 1.66, 10.576], [2.982, 5.266, 1.254], [6.652, 4.312, 1.158], [2.368, 6.452, 4.21], [10.267, 3.719, 1.987], [5.411, 4.586, 4.535], [2.01, 0.616, 8.313], [3.574, 9.964, 2.209], [9.499, 3.374, 8.107], [5.929, 1.503, 3.486], [5.814, 7.255, 2.124], [0.572, 8.38, 2.056], [6.662, 5.532, 7.457], [7.844, 9.694, 3.028], [1.846, 3.893, 9.276], [0.239, 8.541, 5.944]]}}, "structure_relaxed_by_dft": {"cubic_cell_side_angstrom": 10.743, "positions_angstrom": {"Hf": [[8.311, 6.587, 4.591]], "O": [[6.985, 2.618, 4.931], [0.288, 7.656, 8.934], [8.914, 2.166, 9.611], [1.694, 6.574, 2.237], [0.343, 3.484, 10.684], [7.444, 7.31, 6.646], [6.443, 0.561, 9.984], [1.636, 3.797, 2.288], [5.958, 2.823, 0.077], [4.427, 10.469, 0.55], [2.853, 7.844, 8.665], [7.49, 6.27, 0.777], [10.044, 3.995, 6.127], [7.719, 8.824, 9.374], [9.047, 0.074, 0.112], [5.303, 10.28, 3.226], [4.967, 5.718, 1.016], [2.576, 1.442, 6.467], [10.034, 6.583, 5.858], [9.791, 9.959, 2.674], [1.757, 1.537, 3.949], [1.793, 7.066, 6.253], [4.18, 2.857, 4.664], [7.243, 0.848, 1.997], [3.818, 10.484, 8.584], [8.836, 8.692, 5.057], [9.764, 2.219, 3.816], [7.957, 4.592, 8.523], [3.235, 3.631, 0.106], [9.459, 9.107, 7.397], [3.68, 4.932, 3.23], [6.208, 1.833, 7.608], [4.224, 6.287, 5.345], [2.139, 1.151, 10.387], [0.311, 10.541, 9.157], [1.639, 9.827, 6.872], [7.394, 0.199, 4.489], [3.497, 2.411, 8.633], [0.877, 7.999, 4.068], [7.387, 5.025, 5.553], [3.87, 1.689, 2.204], [6.548, 8.213, 4.052], [2.557, 4.918, 7.477], [1.523, 10.134, 2.397], [5.915, 3.431, 2.779], [6.961, 9.907, 6.716], [6.604, 5.814, 3.282], [9.714, 8.017, 0.569], [6.794, 8.869, 1.351], [4.963, 6.192, 8.231], [2.039, 5.915, 10.192], [8.782, 1.957, 6.656], [10.024, 5.566, 1.252], [3.289, 9.737, 4.591], [1.69, 8.438, 0.311], [1.483, 4.878, 4.89], [5.142, 8.486, 9.6], [9.164, 4.751, 3.698], [0.276, 10.464, 4.94], [0.194, 4.861, 8.256], [4.475, 8.522, 6.897], [8.373, 3.214, 1.212], [3.977, 7.974, 2.502], [5.201, 0.75, 5.565], [5.263, 4.204, 6.595], [0.687, 2.303, 8.434], [0.044, 1.629, 1.676], [8.862, 7.423, 2.77]], "Si": [[8.112, 8.789, 6.563], [4.109, 8.904, 8.441], [1.654, 7.456, 9.759], [8.955, 6.739, 1.259]], "Ti": [[7.73, 1.484, 0.22], [2.854, 2.838, 3.278], [0.068, 0.669, 3.241], [3.566, 6.408, 7.133], [7.212, 1.137, 6.315], [2.06, 0.122, 5.315], [8.832, 3.364, 4.892], [0.631, 5.37, 6.472], [6.396, 9.524, 10.358]], "Zr": [[5.299, 9.492, 5.222], [0.002, 1.418, 10.427], [4.459, 2.363, 6.798], [9.681, 9.113, 9.532], [4.171, 1.658, 10.576], [2.973, 5.261, 1.261], [6.641, 4.316, 1.168], [2.39, 6.48, 4.198], [10.266, 3.722, 1.986], [5.417, 4.583, 4.526], [1.997, 0.617, 8.307], [3.564, 9.961, 2.218], [9.515, 3.367, 8.102], [5.912, 1.494, 3.487], [5.805, 7.253, 2.123], [0.547, 8.367, 2.069], [6.677, 5.525, 7.446], [7.828, 9.691, 3.031], [1.855, 3.892, 9.271], [0.245, 8.535, 5.95]]}}, "run_times": ["melt and quench on the learned potential PET-MAD-S 1.6 (with VASP's single points, to correct its pressure), 6 runs (99 to 102 atoms): 6,807 to 7,824 s each on 4 vCPUs (AMD EPYC).", "r²SCAN+rVV10 relaxation in VASP, 6 runs (99 to 102 atoms): 439 to 1,192 s each on 16 vCPUs (AMD EPYC).", "r²SCAN response to a field in VASP, 4 runs (99 to 102 atoms): 1,047 to 2,286 s each on 16 vCPUs (AMD EPYC, Intel Xeon).", "r²SCAN+rVV10 force constants in VASP, 4 runs (99 to 102 atoms): 703 to 932 s each on 16 vCPUs (AMD EPYC, Intel Xeon).", "r²SCAN+rVV10 elastic constants in VASP, 6 runs (99 to 102 atoms): 886 to 1,929 s each on 16 vCPUs (AMD EPYC, Intel Xeon).", "HSE06 levels in VASP, 4 runs (99 to 102 atoms): 291 to 383 s each on 16 vCPUs (AMD EPYC).", "r²SCAN optical spectrum in VASP, 4 runs (99 to 102 atoms): 557 to 1,411 s each on 16 vCPUs (AMD EPYC, Intel Xeon)."]}